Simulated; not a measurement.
{"step": "NH2N* → NH2* + N*", "face": "Cu(111)", "about": "Part of a network of reactions for the thermal atomic layer deposition of Cu on itself. The slab was cut from the crystal at rev-vdW-DF2's lattice (a = 3.608 Å), and is 6.2 Å thick, with its lowest 50% of atoms held. In rev-vdW-DF2's tests of this slab with Cl, CO and an adatom, a finer k-mesh than the energies' moved an energy of adsorption by up to 0.02 eV (1.4%), a wider cell (where the site was the same) by 0.03 eV (2.2%), and more held layers by 0.04 eV (3.0%), where the percentages are of those energies' mean size.", "method": "Plane-wave PAW DFT in our DFT code. rev-vdW-DF2 made the structures and vibrations, from starts that learned potentials proposed, and r²SCAN+rVV10, optB88-vdW and RPBE are single points on those structures. optB88-vdW is close kin to rev-vdW-DF2, so their agreement shows little, and RPBE has no dispersion, so it binds large fragments too weakly. A star marks what is adsorbed. Each fragment is alone in its cell on a clean face, where a film that grows is crowded and rough. Energies are electronic, with no zero-point energy unless they say so. The slab is Cu64, with its lowest 32 atoms held, in a cell of 0.90 nm² by 22.5 Å, with a dipole correction. Its k-mesh is 2×2 shifted for structures and 4×4 shifted for energies, which are extrapolated from a Gaussian smearing of 0.2 eV. Each energy had a search for lower electronic states. rev-vdW-DF2's also tested for a magnet, and the other methods have spin only where it found one. Wavenumbers are with the slab held still, so by the reduced mass the stretch of a bond to one of its atoms is too low, by up to about half where that atom is much the lighter. Reactants and products are each at their lowest found, and apart, from runs that aren't among those timed here. Atoms count as bonded within 1.22 times the sum of their covalent radii plus 0.1 Å, and hollows of different stacking aren't told apart.", "search": "The learned potential PET-MAD began 18 scans and 40 guesses with the bonds half made, and refined the lowest, which it also tried at 24 other places. Another learned potential climbed from 32 copies of the lowest tops. DFT tried 4 of the lowest paths, and a lower one may exist. Moves between sites and conformers are taken to be faster than the step. One calculator jumped between all these structures, which is the likely cause of any warning on its trajectory's energy.", "known_errors": ["Against 15 barriers of small molecules on Ru, Rh, Ir and NiAl, derived from measurements (three are those of functionals that match molecular beams, one of them RPBE), the mean absolute error was 0.41 eV (46% of the mean size) in rev-vdW-DF2, 0.50 (55%) in r²SCAN+rVV10, 0.35 (39%) in optB88-vdW and 0.16 (18%) in RPBE. On average rev-vdW-DF2 put the 7 from the gas 0.56 eV (77%) too low, the 5 splittings on the surface 0.29 eV (31%) too low and the 3 recombinations 0.28 eV (22%) too high. In rev-vdW-DF2, 29 differences between them of over 0.2 eV (0.87 on average) were 58% off, and 86% had the right sign. So rev-vdW-DF2 missed our pass mark (0.2 eV and 25%, with differences under 50% off and 85% right in sign). RPBE met it. Trends between faces are barely tested. No measured case had a halogen, a precursor or a large ligand, or was on Mo or a silicide.", "A random 162 steps were searched again on PET-MAD alone, about three times as hard and from another seed. In rev-vdW-DF2 its top was over 0.1 eV lower (about 14% of a typical barrier) in 24, and that much higher in 11. Only 10 of the lower ones were converged saddles that lead to the products, and those were at most 0.5 eV lower.", "As a test of the program alone, VASP made r²SCAN+rVV10 single points on the same structures for 1099 steps of smaller fragments without spin. Its barriers differed from our DFT code's by a mean 0.004 eV (0.6% of their mean size), and by at most 0.03."], "outcome": "The top is a saddle that was converged on DFT's forces, with a negative curvature along its mode. DFT relaxations from its two sides gave the structures before and after it. Those could stop at 0.05 eV/Å, so either may be a shelf and no true minimum.", "top_above_the_reactants_eV": {"rev-vdW-DF2": 1.28, "r²SCAN+rVV10": 1.27, "optB88-vdW": 1.23, "RPBE": 1.38, "range": "0.15 eV, 12% of their mean size (0.05 eV without RPBE)"}, "reaction_energy_eV": {"rev-vdW-DF2": 0.03, "r²SCAN+rVV10": -0.23, "optB88-vdW": 0.0, "RPBE": 0.19, "range": "0.42 eV, 373% of their mean size (0.26 eV without RPBE)", "signs": "differ, but only by RPBE's"}, "rates": {"about": "By transition-state theory, at kT/h over the highest in free energy of the top and the two sides, with no tunnelling, diffusion or count of equivalent paths. Where two fragments meet, a constant is per site, and is to be multiplied by both coverages. The adsorbate's atoms vibrate harmonically on a rigid slab, with imaginary modes and those under 50 cm⁻¹ raised to that, which understates the entropy of what is loosely bound.", "°C": [200, 300, 400], "forward": {"rev-vdW-DF2_zero_point_change_to_the_top_eV": -0.07, "rev-vdW-DF2_prefactor_over_the_top_at_300_°C_per_s": "3.0e+12", "log10_rate_constant_per_s": {"rev-vdW-DF2": [-0.5, 1.8, 3.4], "r²SCAN+rVV10": [-0.3, 2.0, 3.6], "optB88-vdW": [0.1, 2.3, 3.8], "RPBE": [-1.5, 0.9, 2.7], "range": [1.6, 1.4, 1.1], "range_without_RPBE": [0.6, 0.5, 0.4]}}, "backward": {"rev-vdW-DF2_zero_point_change_to_the_top_eV": -0.06, "rev-vdW-DF2_prefactor_over_the_top_at_300_°C_per_s": "1.8e+13", "log10_rate_constant_per_s": {"rev-vdW-DF2": [0.4, 2.7, 4.3], "r²SCAN+rVV10": [-2.2, 0.6, 2.5], "optB88-vdW": [0.7, 2.9, 4.5], "RPBE": [1.1, 3.3, 4.8], "range": [3.3, 2.7, 2.3], "range_without_RPBE": [2.9, 2.3, 2.0]}}}, "in_rev-vdW-DF2": {"apart": {"NH2N*": "N to 3 Cu", "NH2*": "N to 2 Cu", "N*": "N to 3 Cu"}, "along_the_path": {"before": {"eV_against_the_top_on_the_structures_mesh": -0.99, "parting_N1–N2_Å": 1.38, "bonded": "N to 3 Cu; N to 1 Cu"}, "top": {"eV_against_the_top_on_the_structures_mesh": 0.0, "parting_N1–N2_Å": 2.19, "bonded": "N to 3 Cu; N to 1 Cu"}, "after": {"eV_against_the_top_on_the_structures_mesh": -1.22, "parting_N1–N2_Å": 4.15, "bonded": "N to 3 Cu; N to 2 Cu"}}, "at_the_top": {"bonds_to_the_slab_Å": {"N1–Cu(s)": [1.85, 1.86, 1.92], "N2–Cu(s)": [1.94]}, "own_bonds_Å": {"N2–H3": 1.02, "N2–H4": 1.02}, "bader_charge_e": -0.97, "bader_charges_e": {"N1": -0.8, "N2": -0.9, "H3": 0.36, "H4": 0.36}, "work_function_eV": {"clean": 5.02, "with_it": 4.69}, "d_band_centre_of_the_bonded_atoms_when_clean_eV": -2.44, "largest_move_of_a_slab_atom_Å": 0.2, "wavenumbers_cm-1": "259i 110 225 377 397 438 454 565 577 1481 3348 3462", "structure_Å": "N1 0.00 0.00 1.09; N2 1.73 -1.01 1.98; H3 2.09 -0.26 2.58; H4 1.26 -1.70 2.58; Cu(s) 1.15 0.95 0.00; Cu(s) -0.26 -1.48 0.00; Cu(s) -1.46 0.84 0.18; Cu(s) 2.38 -1.38 0.20"}}, "run_times": ["a search for a fragment's poses with the learned potential PET-MAD (68 atoms): 132 s on 16 vCPUs (AMD EPYC).", "a search for a step's saddles with the learned potential PET-MAD (68 atoms): 1,376 s on 16 vCPUs (Intel Xeon).", "rev-vdW-DF2 search for a saddle and its ends in our DFT code, with the learned potential PET-MAD choosing the steps, 2 runs (68 atoms): 530 to 1,087 s each on 16 vCPUs (Intel Xeon).", "rev-vdW-DF2 relaxation of a slab in our DFT code (64 atoms): 33 s on 16 vCPUs (AMD EPYC).", "rev-vdW-DF2 single point on a slab in our DFT code, with a search for lower electronic states, 3 runs (64 to 68 atoms): 61 to 378 s each on 16 vCPUs (AMD EPYC, Intel Xeon).", "r²SCAN+rVV10 single point on a slab in our DFT code, with a search for lower electronic states, 2 runs (64 to 68 atoms): 156 to 177 s each on 16 vCPUs (AMD EPYC).", "optB88-vdW single point on a slab in our DFT code, with a search for lower electronic states, 2 runs (64 to 68 atoms): 51 to 57 s each on 16 vCPUs (AMD EPYC).", "RPBE single point on a slab in our DFT code, with a search for lower electronic states, 2 runs (64 to 68 atoms): 42 to 129 s each on 16 vCPUs (AMD EPYC, Intel Xeon).", "searches for saddles and their ends with a learned potential, and not DFT (68 atoms): 10 s on one shared H100.", "rev-vdW-DF2 force constants of an adsorbate by finite differences in our DFT code (68 atoms): 529 s on 16 vCPUs (Intel Xeon)."]}